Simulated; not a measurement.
{"title": "On bare wurtzite ZnO(10-10), BF₃ converts the oxide: one Zn atom leaves with F ligands, and the rest of the reagent stays", "sort": "conversion", "process": "A model of a step in thermal atomic layer etching. Materials and reagents are varied systematically, so this pair needn't be a known or workable etch.", "surface": "bare wurtzite ZnO(10-10). The reacting atom is one of the top Zn atoms, chosen for its low coordination. It starts with 3 O as neighbours.", "notation": "Each energy is that of its equation's right side less the left, so it's negative where energy is released. What isn't in square brackets is a gas.", "series": [{"series": "On oxides, BF₃ converts the oxide: a metal atom leaves with F ligands, and the rest of the reagent stays", "what_changes": "the surface", "here": "bare wurtzite ZnO(10-10)"}, {"series": "On bare wurtzite ZnO(10-10), a reagent converts the oxide: one Zn atom leaves with F ligands, and the rest of the reagent stays", "what_changes": "the reagent", "here": "BF₃"}], "method": {"slab": "The slab was cut from the bulk crystal, with 4 bilayers, of which the lowest 2 are held. Its back is bare and relaxed. For this record DFT relaxed all but the 64 held atoms of the slab's 128 (Zn₆₄O₆₄), in a periodic cell of 12.23 by 12.23 Å at 116° (1.34 nm²) that is 30 Å high.", "dft": "Plane-wave PAW DFT in our DFT code, with a cutoff of 570 eV (around which the plane waves fade out), the Γ point alone, Gaussian smearing of 0.02 eV and a dipole correction. Each gas is one molecule in a box, at the same cutoff. Structures were converged on r²SCAN+rVV10's own forces, to 0.03 eV/Å unless a doubt says otherwise, by our optimiser, in which a learned potential only chooses the next point. Each energy is then a single point with a search for lower electronic states, magnetic ones included. The values in HSE06-D3(BJ), rev-vdW-DF2, RPBE and ωB97M-V are such single points on r²SCAN+rVV10's structures, and not those methods' own minima or saddles. RPBE has no dispersion term, so can put a state that dispersion binds, as it does a large adsorbed molecule, far too high.", "search": "Each changed surface was searched with the potential PET-MAD-S 1.6, learned from r²SCAN without spin, with D3(BJ) added, in 432 relaxations from random starts, short hot dynamics, ligands placed anew and hops of anions. Only forms in which every ligand is whole and bonded to some metal atom or the new centre, and no other metal atom has moved by over 1.6 Å, were counted. Those counts include a deeper search, from new starts and with more moves of anions, for the surface with 1 B in place of its Zn atom, and 1 F adsorbed. Molecules' shapes and spins were searched with the learned potential OrbMol-v2. DFT relaxed the lowest one or few of each, and its own lowest is given. A lower form may exist."}, "known_errors": ["This sort of step hasn't been checked against measurements on surfaces.", "A search with twice the effort and another seed led DFT to a form of one of the changed surfaces over 0.1 eV lower in 11 of 46 repeated cases (by up to 1.33 eV). Those repeats were made without any deeper search. On halides, slabs with 1.5 to 2.1 times the atoms changed 12 cases' energies by 0.076 eV on average (2.1% of their mean size), and by at most 0.22. VASP, on the same structures and where it found the same total moments, changed 26 cases' energies by 0.035 eV on average (1.3% of their mean size), and by at most 0.18. A finer k-mesh changed 24 cases' energies by 0.007 eV on average (0.2% of their mean size), and by at most 0.08.", "With two or more ligands on the atom, one search alone can miss a far lower form. ", "Molecules and crystals passed our check of the changes between like cases, against measured or tabulated enthalpies, which include the vibrations that these energies lack. r²SCAN+rVV10's mean errors, with their shares of the enthalpies' mean size, were 0.17 eV (5%) for 19 sublimations of halides, 0.10 eV (9%) for 13 gaseous dimers and adducts, 0.31 eV (33%) for 9 gas reactions that each exchange two to four F for Cl (half of it from InF₃ alone) and 0.33 eV (35%) for 4 reactions that form gaseous acetylacetonates. In the first two groups its values mostly lie above the enthalpies. On r²SCAN+rVV10's structures the four shares were 4, 8, 50 and 52% in HSE06-D3(BJ); 11, 10, 39 and 46% in rev-vdW-DF2; 43, 42, 41 and 53% in RPBE; 4, 5, 35 and 24% in ωB97M-V.", "Energies are electronic ones, extrapolated to no smearing, with no zero-point, thermal or entropy terms and no spin–orbit coupling. They hold for this slab and coverage, and the slab's size wasn't varied for this case.", "These are differences between minima. No barrier was calculated, nor any decomposition of the ligands, and each gas is the one written molecule, though some would condense or form larger ones.", "A conversion counts from the free reagent and the bare surface, so it includes the binding of all that stays. The merely adsorbed reagent may lie far lower, so a negative value doesn't show that the oxide is etched."], "values": [{"quantity": "energy of the conversion", "definition": "[the starting surface] + BF₃ → [the surface with 1 B in place of its Zn atom, and 1 F adsorbed] + ZnF₂", "eV": {"r²SCAN+rVV10": 0.82, "HSE06-D3(BJ)": 0.82, "rev-vdW-DF2": 0.47, "RPBE": 0.3, "ωB97M-V": 0.58}, "agreement": "The 4 methods with dispersion agree on the sign, and span 0.35 eV, or 43% of r²SCAN+rVV10's value. RPBE, without dispersion, has the same sign as r²SCAN+rVV10."}], "states": {"about": "All of these are r²SCAN+rVV10's, unless a key names another method. An atom's number is its place in the cell, and a bonded neighbour is any atom within about 1.3 times the sum of the covalent radii. A slab's gap and edges are those of the whole thin slab at its k-points, surface states and underside included, so they aren't the material's own. Where a molecule has no bound empty level, its LUMO is a state of its box. The dipole is the whole cell's, and is positive where its positive end is on top. Numbers differ from state to state. Positions are those of the reacting atom, its ligands and their bonded neighbours, or of the atoms around a vacancy, with the vacuum along +z.", "each": [{"state": "the starting surface", "formula": "Zn₆₄O₆₄", "bonded_neighbours_Å": {"Zn115": "O123 1.84, O107 1.91, O110 1.91"}, "bonds_that_tie_it_to_the_surface_Å": {"Zn115": [1.84, 1.91, 1.91]}, "bader_charges_e": {"Zn115": 1.25}, "gap_eV": {"r²SCAN+rVV10": 1.26, "HSE06-D3(BJ)": 2.55}, "band_edges_from_the_vacuum_eV": {"r²SCAN+rVV10": {"highest_filled": -5.91, "lowest_empty": -4.65}, "HSE06-D3(BJ)": {"highest_filled": -6.72, "lowest_empty": -4.17}}, "dipole_e_Å": -0.02, "positions_Å": "O107 -3.77 9.94 14.35; O110 -5.47 7.20 14.35; Zn115 -3.92 8.13 14.97; O123 -2.39 7.18 15.32"}, {"state": "BF₃", "formula": "BF₃", "bonded_neighbours_Å": {"B1": "F3 1.31, F2 1.31, F4 1.31"}, "bader_charges_e": {"B1": 2.51, "F4": -0.84}}, {"state": "the surface with 1 B in place of its Zn atom, and 1 F adsorbed", "formula": "Zn₆₃BO₆₄F", "other_starts_relaxed_by_dft_lie_higher_by_eV": [0.13, 0.15, 0.17], "bonded_neighbours_Å": {"B128": "F129 1.38, O122 1.43, O110 1.57, O107 1.57"}, "bonds_that_tie_it_to_the_surface_Å": {"B128": [1.43, 1.57, 1.57]}, "ligands'_bonds_to_metal_atoms_Å": ["F: F129–B128 1.38"], "bader_charges_e": {"B128": 2.45, "F129": -0.87}, "gap_eV": {"r²SCAN+rVV10": 1.28, "HSE06-D3(BJ)": 2.58}, "band_edges_from_the_vacuum_eV": {"r²SCAN+rVV10": {"highest_filled": -6.14, "lowest_empty": -4.86}, "HSE06-D3(BJ)": {"highest_filled": -6.97, "lowest_empty": -4.39}}, "dipole_e_Å": -0.18, "positions_Å": "O107 -3.89 9.61 14.37; O110 -5.23 7.44 14.37; O122 -2.83 7.45 14.86; B128 -4.03 8.19 15.03; F129 -4.39 8.42 16.34"}, {"state": "ZnF₂", "formula": "ZnF₂", "bonded_neighbours_Å": {"Zn1": "F3 1.71, F2 1.71"}, "bader_charges_e": {"Zn1": 1.36, "F2": -0.68, "F3": -0.68}, "homo_lumo_gap_eV": {"r²SCAN+rVV10": 6.46, "HSE06-D3(BJ)": 7.92}, "positions_Å": "Zn1 8.00 8.00 8.00; F2 8.52 7.80 6.38; F3 7.49 8.20 9.62"}]}, "run_times": ["r²SCAN+rVV10 relaxation in our DFT code, with the learned potential PET-MAD choosing the steps, 5 runs (128 to 129 atoms): 30 to 91 s each on 16 vCPUs (AMD EPYC).", "r²SCAN+rVV10 single point in our DFT code, with a search for lower electronic states, 5 runs (128 to 129 atoms): 71 to 135 s each on 16 vCPUs (AMD EPYC, Intel Xeon).", "search for low forms with the learned potential PET-MAD and D3(BJ), 3 runs (129 atoms): 1,553 to 1,989 s each on 16 vCPUs (AMD EPYC, Intel Xeon).", "search for low forms with the learned potential PET-MAD and D3(BJ), 2 runs (128 to 129 atoms): 1,570 to 2,413 s each on 32 vCPUs (AMD EPYC).", "rev-vdW-DF2 single point in our DFT code, with a search for lower electronic states, 2 runs (128 to 129 atoms): 40 to 86 s each on 16 vCPUs (AMD EPYC).", "RPBE single point in our DFT code, with a search for lower electronic states, 2 runs (128 to 129 atoms): 31 to 48 s each on 16 vCPUs (AMD EPYC).", "HSE06-D3(BJ) single point in our DFT code, with a search for lower electronic states, 2 runs (128 to 129 atoms): 13 to 18 s each on one H200.", "ωB97M-V single point in our DFT code, with a search for lower electronic states (128 atoms): 30 s on one H100.", "search for a molecule's low forms with the learned potential OrbMol-v2, 2 runs (3 to 4 atoms): 10 to 14 s each on 8 vCPUs (AMD EPYC).", "r²SCAN+rVV10 relaxation of a molecule in our DFT code, with the learned potential OrbMol-v2 choosing the steps, 2 runs (3 to 4 atoms): 15 to 16 s each on 16 vCPUs (AMD EPYC).", "r²SCAN+rVV10 single point of a molecule in our DFT code, with a search for lower electronic states, 2 runs (3 to 4 atoms): 28 to 30 s each on 8 vCPUs (AMD EPYC).", "rev-vdW-DF2 single point of a molecule in our DFT code, with a search for lower electronic states, 2 runs (3 to 4 atoms): 16 to 20 s each on 8 vCPUs (AMD EPYC).", "RPBE single point of a molecule in our DFT code, with a search for lower electronic states, 2 runs (3 to 4 atoms): 10 s each on 8 vCPUs (AMD EPYC).", "HSE06-D3(BJ) single point of a molecule in our DFT code, with a search for lower electronic states, 2 runs (3 to 4 atoms): 22 to 23 s each on 8 vCPUs (AMD EPYC).", "ωB97M-V single point of a molecule in our DFT code, with a search for lower electronic states, 2 runs (3 to 4 atoms): 60 to 79 s each on 8 vCPUs (AMD EPYC).", "ωB97M-V single point in our DFT code, with a search for lower electronic states (129 atoms): 26 s on one H200."]}